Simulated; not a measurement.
{"formula": "K2MgZn3F12", "space_group": "R-3m", "property": "Bader charges", "method": {"name": "r²SCAN, with Bader's analysis of the density", "program": "our DFT code", "known_error": "In our tests on over 100 crystals, our DFT code's and VASP's mean charges of an element differed by 0.01 e in the median, and by about 0.3 e at most, in perchlorates, where our DFT code's match a calculation with all the electrons."}, "notes": ["Sites are numbered by element in the order of the structure's list, and are given only where an element's atoms differ by 0.05 e or more.", "A Bader charge is not an oxidation state: in a salt it's usually smaller, and in an alloy it also counts how the atoms share the space.", "Our own script averages the atoms' charges, and gives any maximum of the density on a bond between two like atoms of a non-metal or metalloid to those atoms.", "Electrons between the atoms, as in an electride, count as an atom's unless the density has a maximum there.", "The remaining notes are on the crystal's structure and ground state.", "Without a U, r²SCAN can turn an insulating oxide or halide with moments into a metal.", "r²SCAN can give a metal moments that are too large, or that the real one lacks, and can choose the wrong order."], "caution": "The crystal's structure or ground state is in some doubt; see the notes after the results.", "structure": {"cell": {"a": 7.302, "c": 17.326}, "sites": [["K", "6c", 0, 0, 0.3418], ["Mg", "3a", 0, 0, 0], ["Zn", "9d", 0.5, 0, 0.5], ["F", "18h", 0.1271, 0.8729, 0.192], ["F", "18h", 0.1326, 0.8674, 0.9408]], "relaxed_in": "r²SCAN", "starting_structure": "a calculated one from the Alexandria database"}, "values": {"mean_charges_e": {"K": 0.94, "Mg": 1.79, "Zn": 1.69, "F": -0.73}, "charges_of_unlike_sites_e": {"F1": -0.7, "F2": -0.76}, "mean_basin_volumes_Å3": {"K": 23.2, "Mg": 4.4, "Zn": 7.5, "F": 15.2}}, "ground_state": {"method": "r²SCAN", "program": "our DFT code", "energy_above_hull_meV_per_atom": 47, "magnetic_order": "ferromagnetic"}, "notes_on_the_results": {"notes": ["The basins leave out 4% of the cell, where the density is under 0.001 electrons per bohr³.", "The remaining notes are on the crystal's structure and ground state.", "The crystal's relaxation moved far from the starting structure.", "The ground state's Fermi level lies about 0.5 eV below a gap of about 5.6 eV, with 2 holes between them for every 18 atoms."]}, "run_times": {"this_property": ["Our DFT code, r²SCAN single point with Bader charges (18 atoms, 400 k-points, spin-polarised): 29 s on 16 vCPUs (Intel Xeon)."]}}